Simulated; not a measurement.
{"formula": "CrPt2Au", "space_group": "P4/mmm", "property": "magnetic ground state among collinear orders", "method": {"name": "r²SCAN", "program": "dft", "known_error": "On metals of V to Ni other than oxides and halides in our tests, it told rightly whether a magnet has a net moment or is an antiferromagnet in 82 of 96, made strong magnets' net moments 14% too large on average, and gave moments to 13 of 22 that have no magnetic order. Its competing phases and elements may have used any of our builds. Put on one zero, their energies agreed within 0.13 meV per atom in nine of ten, but about one magnetic run in fifty ended in another state."}, "notes": ["The moments are spins alone, and a site's is that within a sphere whose radius is about 0.4 of its atom's shortest bond.", "The values with spin–orbit coupling rest on a further run, with no atom moved and the spins started along c. All the others leave it out.", "The polarisation is averaged over about 0.1 eV.", "Moments that are too large can reverse the polarisation's sign, as they do in iron.", "r²SCAN puts the magnetic metals Cr, Fe and Co too low in energy beside many of their compounds, so one that has been made can seem unstable, most of all where that element is among its competing phases.", "In our tests r²SCAN made most magnetic metals' net moments too large, a few by over half. A weak moment can be several times too large, and even a large one may not be real."], "caution": "Some of these results are doubtful; see the notes after them.", "structure": {"cell": {"a": 3.97, "c": 3.92}, "sites": [["Cr", "1a", 0, 0, 0], ["Pt", "2e", 0, 0.5, 0.5], ["Au", "1c", 0.5, 0.5, 0]], "relaxed_in": "r²SCAN", "starting_structure": "a calculated one from the Alexandria database"}, "values": {"magnetic_order": "ferromagnetic", "kind_of_order_is_decided_in_this_method": true, "net_moment_μB_per_formula_unit": 3.38, "magnetisation_T": 0.64, "site_moments_μB": {"Cr": 3.37, "Pt": -0.08, "Au": 0.04}, "spin_polarisation_at_fermi_level_percent": 64, "with_spin_orbit": {"sizes_of_spin_moments_μB": {"Cr": 3.36}, "net_spin_moment_μB_per_formula_unit": 3.39}, "without_it_on_the_same_k_points": {"sizes_of_spin_moments_μB": {"Cr": 3.37}, "net_spin_moment_μB_per_formula_unit": 3.37}, "list_of_orders": [{"order": "parallel spins", "energy_meV_per_magnetic_atom": 0}, {"order": "spins opposed in none of the Cr–Cr pairs at 3.93 Å and 1/4 at 3.97 Å", "energy_meV_per_magnetic_atom": 22}, {"order": "spins opposed in all of the Cr–Cr pairs at 3.93 Å and all at 3.97 Å", "energy_meV_per_magnetic_atom": 58}, {"order": "spins opposed in all of the Cr–Cr pairs at 3.93 Å and half at 3.97 Å", "energy_meV_per_magnetic_atom": 103}]}, "ground_state": {"method": "r²SCAN", "program": "dft", "energy_above_hull_meV_per_atom": 87}, "notes_on_the_results": {"notes": ["By their coarse meshes of k-points, the list's energies can be several meV off.", "This is the lowest state found from seven collinear starts. The list's distances and energies, per Cr, are from rougher runs with fewer k-points, on the structure relaxed from parallel spins. With the two compared states relaxed and with the full k-points, the best other state of short period (spins opposed in all of the pairs at 3.93 Å and all at 3.97 Å) lies 40 meV per Cr higher. An order that turns over less often, as with two layers up and two down, or unevenly, as with one spin in four, lies closer to parallel spins, at +16.8 meV per Cr with the full k-points, but isn't counted as the best other state. The list leaves out further states, from +107 up."]}}